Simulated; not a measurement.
{"formula": "YbBi2O4Br", "space_group": "P4/mmm", "property": "magnetic ordering temperature, exchange couplings and magnons", "method": {"name": "r²SCAN fit to collinear orders' energies, with a classical Monte Carlo", "program": "The DFT code and UppASD 6.0.2", "known_error": "Our tests had too few crystals with such spins to give its error."}, "notes": ["The Curie–Weiss temperature is much rougher than an ordering temperature, and can have the wrong sign where couplings compete.", "With the same couplings, quantum spins S would have mean-field and Curie–Weiss temperatures (S + 1)/S times as large as these classical ones.", "The remaining notes are on the crystal's structure and ground state.", "r²SCAN binds trivalent Yb too weakly, by about 0.6 eV for each Yb atom beyond its usual error, and divalent YbCl₂ by 0.4, in our tests against measurement. It also puts Yb's filled 4f levels too high, which narrows the gap of a compound of divalent Yb or closes it.", "Beside the open 4f shell of trivalent Ce, Eu or Yb, the gap in r²SCAN usually opens at the 4f levels, and was 4 to 8 times too narrow in our tests on five oxides.", "r²SCAN can choose the wrong magnetic order, or give one to a crystal that really has none."], "caution": "Some of these results are doubtful; see the notes after them.", "structure": {"cell": {"a": 3.853, "c": 9.241}, "sites": [["Yb", "1a", 0, 0, 0], ["Bi", "2h", 0.5, 0.5, 0.2667], ["O", "4i", 0, 0.5, 0.1462], ["Br", "1b", 0, 0, 0.5]], "relaxed_in": "r²SCAN", "starting_structure": "a measured one from the Crystallography Open Database"}, "values": {"neel_temperature_K": null}, "ground_state": {"method": "r²SCAN", "program": "dft", "energy_above_hull_meV_per_atom": 0, "magnetic_order": "antiferromagnetic"}, "notes_on_the_results": {"notes": ["Because of the f moments of Yb, none of the figures below is given as a value.", "The couplings are from the energies of collinear orders, with the relaxed crystal held. 14 runs were made, in cells of up to 32 atoms, of which 1 is left out, for moments that changed their sizes or directions. The k-meshes have 32 to 72 points.", "They are fitted to E = −Σ J e·e over pairs of unit vectors, so a positive J favours parallel spins. There are 4 couplings, out to 9.2 Å, which take in those of longer bonds. Of the couplings, 1 is too small to tell from none, and taken as none. The fit misses the energies by 0.00 meV per spin, where those energies span 3.4 meV per spin. The spins are Yb 1.0 μB, by the orders' net moments. Spin–orbit coupling is left out, and the functional describes the f moments of Yb badly, so what follows may be far from the truth.", "The chief couplings in meV, each with the first atom's number of such neighbours and how their spins lie: Yb–Yb −0.44 (4 at 3.85 Å, half opposed), −0.63 (4 at 5.45 Å, opposed), 0.00 (4 at 7.71 Å, parallel).", "All of one atom's couplings add up to: Yb +2.49 meV. In such a sum each counts as positive where it favours this order. In the model, parallel spins lie 3.4 meV per spin above this order, with the structure held.", "In the model this order is stable against every small turn, so no spiral, canting or other order lies lower.", "In a classical Monte Carlo (UppASD) it orders at 4.3 K, against 9.6 K in mean field. In one direction its order has next to no stiffness, since its layers or chains are hardly coupled or since couplings cancel, and a lone layer or chain of such spins never quite orders. So the Monte Carlo's figure is only an estimate: the temperature at which the order spreads across the finite sample that was simulated, or across one of its layers. Whether and where the real crystal orders would depend on its anisotropy and on quantum fluctuations, which are left out. The Curie–Weiss temperature is −16 K.", "Magnons, by UppASD's linear spin-wave theory without anisotropy: their band is 6.7 meV wide, and long waves travel at 3.9 km/s in the fastest direction. The long waves' speed in the slowest direction couldn't be settled."]}, "run_times": {"this_property": ["r²SCAN single point, 10 runs (16 atoms, spin-polarised): from 30 s (64 k-points) to 1.9 min (72 k-points) on 4 vCPUs (AMD EPYC), summing to 10 min.", "r²SCAN single point, 4 runs (32 atoms, 32 k-points, spin-polarised): 39 to 63 s each on 16 vCPUs (AMD EPYC), summing to 3.6 min.", "UppASD, classical Heisenberg Monte Carlo temperature scan with the model's ground state and spin waves (2 spins and 12 couplings per cell, supercells of some thousands of spins): 29 s on 16 vCPUs (AMD EPYC).", "Together these used 1.8 vCPU-hours."]}}